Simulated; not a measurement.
{"material": "Pm-3m LuPd(110) on Cmc2₁ WP₂(010)", "family": "joints between two conductors", "design": {"substrate": "WP2", "film": "LuPd", "fit": 1}, "method": "One abrupt interface between two stoichiometric slabs in vacuum, at 0 K, with the film strained to the substrate. Indices are on the axes of each space group's standard setting. Each crystal was relaxed beforehand in r²SCAN+rVV10 in VASP. The learned potential PET-MAD ranked its faces and endings, and with D3 chose the arrangement, and but for magnetic metals and some other magnets set the film's thinning and inner displacements and each slab's far face, which DFT holds as they are. r²SCAN+rVV10 in our DFT code (PAW, 480 eV, dipole correction) relaxed up to 6 Å on each side of the interface, and the same atoms of each slab alone, for up to three pairs of endings. The values are those of the pair with the highest work of separation less the cost of its two cuts, which is the potential's less what the bare slabs gain in DFT.", "check_against_measurements": {"summary": "The works were compared with published values for 30 pairs. The 6 pairs of solid elements, whose values rest on estimated surface energies, were 0.27 J/m² off (root mean square), but the 24 of a metal on a carbide, nitride or boride, mostly measured as liquid drops and then raised by 28% (the median by which the solid metals' calculated surface energies exceed their liquids' measured surface tensions), were 1.3 J/m² too high on average, and their differences hardly beat predicting none (1.15 against 1.26 J/m²). The work functions of 41 faces, nearly all of elements, were 0.31 eV off, and 0.11 eV too low on average. Works between other compounds, and the distance, are unchecked. About a fifth of the library was added after this comparison: most of its magnets, ordered alloys and semimetals, every crystal of over 24 atoms, and those with Pr, Nd or a noble gas.", "properties": {"work of separation": {"bar": "missed, with an error in a change of 1.18 J/m², against a bar of 0.45 and 1.44 for predicting no change", "least_change_taken_as_resolved": "1.45 J/m²"}, "contact potential": {"bar": "missed, with an error in a change of 0.41 eV, against a bar of 0.30 and 0.82 for predicting no change", "least_change_taken_as_resolved": "0.45 eV"}}}, "known_limit": "Where our DFT code holds a lanthanide's 4f shell in the core, it uses pslibrary's PAW files with an added f projector. That projector was set by agreement with VASP, so a repeat in VASP isn't wholly independent.", "warnings": ["The 4f electrons of Lu are held in the core, as for a trivalent atom, by pslibrary's PAW files with an added f projector that was set by agreement with VASP.", "Nothing tests how far the two crystals would react in time, or whether this interface could be grown. Other faces, endings or oxygen contents can give very different values."], "substrate": {"formula": "WP2", "space_group": "Cmc2_1", "lattice_lengths_A": [3.172, 11.144, 4.972], "face": "(010)", "cells_in_the_ending": 1, "outer_planes_before_relaxing": "P, WP at 1.3 Å", "on_the_relaxed_bare_face": "each element's outermost atom lies at a depth of 0.0 Å for P and 1.4 Å for W", "bare_work_function_eV": 5.05}, "film": {"formula": "LuPd", "space_group": "Pm-3m", "lattice_lengths_A": [3.395, 3.395, 3.395], "face": "(110)", "cells_in_the_ending": 1, "outer_planes_before_relaxing": "LuPd, LuPd at 2.4 Å", "on_the_relaxed_bare_face": "each element's outermost atom lies at a depth of 0.0 Å for Lu and 0.2 Å for Pd", "note": "The lattice lengths are the unstrained crystal's, and the bare levels the strained film's.", "bare_work_function_eV": 3.56}, "fit": "6 cells of LuPd(110) on 6 of WP₂(010), with [1-10] along [100], in 94.6 Å² and 168 atoms; the film is strained by −0.9% and −2.4% in the plane and +1.9% along its normal", "values": {"work_of_separation_J_per_m2": 2.18, "shortest_distance_across_A": 2.37, "contact_potential_eV": -1.49}, "standard_errors": {}, "definitions": {"work_of_separation_J_per_m2": "The energy to part the interface into two relaxed slabs, with the film still strained.", "shortest_distance_across_A": "The shortest distance between an atom of the substrate and one of the film.", "contact_potential_eV": "The film's work function less the substrate's, on the bare faces that join."}, "search": ["the learned potential PET-MAD, with D3's dispersion, relaxed 32 placings, and has a work of separation of 2.52 J/m² for this one", "WP₂ ends, before relaxing and in one cell of its face, in P, WP at 1.3 Å", "LuPd ends, before relaxing and in one cell of its face, in LuPd, LuPd at 2.4 Å"], "other_endings": [], "bonding": "shortest distance across 2.37 Å (Pd–P, the film's atom first); contacts within 1.17 times their covalent radii and 0.7 Å of both atoms' shortest: Pd–P 4.2 per nm² at 2.37–2.54 Å, Lu–P 14.8 per nm² at 2.53–3.27 Å, Lu–W 3.2 per nm² at 3.08–3.34 Å", "structure": {"cell_A": [[9.515, 0.0, 0.0], [0.0, 9.944, 0.0], [0.0, 0.0, 40.96]], "symbols": "P W P P W P P W P P W P P W P P W P P W P P W P P W P P W P P W P P W P P W P P W P P W P P W P P W P P W P P W P P W P P W P P W P P W P P W P P W P P W P P W P P W P P W P P W P P W P P W P P W P P W P P W P P W P Lu Pd Lu Pd Lu Pd Lu Pd Lu Pd Lu Pd Lu Pd Lu Pd Lu Pd Lu Pd Lu Pd Lu Pd Lu Pd Lu Pd Lu Pd Lu Pd Lu Pd Lu Pd Lu Pd Lu Pd Lu Pd Lu Pd Lu Pd Lu Pd Lu Pd Lu Pd Lu Pd Lu Pd Lu Pd Lu Pd", "substrate_atoms": 108, "positions_from_the_learned_potential_A": [[1.59, 3.79, 6.73], [0.0, 2.5, 8.13], [1.59, 0.56, 8.09], [1.59, 3.08, 9.87], [3.18, 4.97, 10.03], [1.59, 1.46, 11.27], [3.17, 3.98, 12.36], [1.59, 2.48, 13.56], [3.17, 0.58, 13.82], [3.17, 3.07, 15.37], [1.59, 4.97, 15.64], [3.17, 1.49, 16.84], [1.58, 3.96, 17.95], [9.51, 2.5, 19.19], [1.55, 0.61, 19.27], [1.57, 3.08, 21.13], [3.18, 4.97, 21.15], [1.69, 1.12, 22.43], [1.59, 8.76, 6.73], [0.0, 7.47, 8.13], [1.59, 5.54, 8.09], [1.59, 8.05, 9.87], [3.18, 9.94, 10.03], [1.59, 6.43, 11.27], [3.17, 8.95, 12.36], [1.59, 7.45, 13.56], [3.17, 5.55, 13.82], [3.17, 8.04, 15.37], [1.59, 9.94, 15.64], [3.17, 6.47, 16.84], [1.57, 8.9, 17.91], [9.51, 7.44, 19.16], [1.56, 5.53, 19.41], [1.56, 8.04, 21.03], [3.15, 9.91, 20.95], [1.7, 6.4, 22.49], [4.76, 3.79, 6.73], [3.18, 2.5, 8.13], [4.76, 0.56, 8.09], [4.76, 3.08, 9.87], [6.35, 4.97, 10.03], [4.76, 1.46, 11.27], [6.34, 3.98, 12.36], [4.76, 2.48, 13.56], [6.34, 0.58, 13.82], [6.34, 3.07, 15.37], [4.76, 4.97, 15.64], [6.34, 1.49, 16.84], [4.75, 3.94, 17.94], [3.15, 2.49, 19.17], [4.75, 0.62, 19.25], [4.75, 3.1, 21.06], [6.33, 4.97, 21.15], [4.75, 1.19, 22.21], [4.76, 8.76, 6.73], [3.18, 7.47, 8.13], [4.76, 5.54, 8.09], [4.76, 8.05, 9.87], [6.35, 9.94, 10.03], [4.76, 6.43, 11.27], [6.34, 8.95, 12.36], [4.76, 7.45, 13.56], [6.34, 5.55, 13.82], [6.34, 8.04, 15.37], [4.76, 9.94, 15.64], [6.34, 6.47, 16.84], [4.76, 8.9, 17.9], [3.15, 7.44, 19.13], [4.75, 5.54, 19.37], [4.75, 8.1, 20.93], [6.36, 9.91, 20.95], [4.75, 6.44, 22.27], [7.93, 3.79, 6.73], [6.35, 2.5, 8.13], [7.93, 0.56, 8.09], [7.93, 3.08, 9.87], [0.0, 4.97, 10.03], [7.93, 1.46, 11.27], [9.51, 3.98, 12.36], [7.93, 2.48, 13.56], [9.51, 0.58, 13.82], [9.51, 3.07, 15.37], [7.93, 4.97, 15.64], [9.51, 1.49, 16.84], [7.93, 3.95, 17.95], [6.36, 2.49, 19.17], [7.96, 0.62, 19.27], [7.94, 3.08, 21.13], [9.51, 4.96, 21.23], [7.82, 1.13, 22.43], [7.93, 8.76, 6.73], [6.35, 7.47, 8.13], [7.93, 5.54, 8.09], [7.93, 8.05, 9.87], [0.0, 9.94, 10.03], [7.93, 6.43, 11.27], [9.51, 8.95, 12.36], [7.93, 7.45, 13.56], [9.51, 5.55, 13.82], [9.51, 8.04, 15.37], [7.93, 9.94, 15.64], [9.51, 6.47, 16.84], [7.93, 8.91, 17.91], [6.36, 7.44, 19.13], [7.94, 5.53, 19.41], [7.95, 8.04, 21.03], [9.51, 9.91, 21.04], [7.81, 6.39, 22.48], [4.74, 9.18, 34.23], [7.11, 0.9, 33.96], [7.12, 9.18, 31.69], [4.75, 0.89, 31.85], [4.76, 9.18, 29.31], [7.13, 0.89, 29.31], [7.12, 9.2, 26.9], [4.75, 0.87, 26.59], [4.75, 9.07, 23.95], [7.12, 0.91, 24.67], [9.5, 9.18, 34.23], [2.36, 0.9, 33.96], [2.37, 9.18, 31.69], [9.5, 0.89, 31.85], [9.51, 9.18, 29.31], [2.38, 0.89, 29.31], [2.38, 9.19, 26.91], [9.51, 0.88, 26.67], [9.5, 9.25, 24.1], [2.38, 0.87, 24.68], [4.74, 2.55, 34.23], [7.11, 4.21, 33.96], [7.12, 2.55, 31.69], [4.75, 4.21, 31.85], [4.76, 2.55, 29.31], [7.13, 4.21, 29.31], [7.18, 2.54, 26.87], [4.75, 4.13, 26.96], [4.74, 2.65, 24.36], [7.1, 4.2, 24.65], [9.5, 2.55, 34.23], [2.36, 4.21, 33.96], [2.37, 2.55, 31.69], [9.5, 4.21, 31.85], [9.51, 2.55, 29.31], [2.38, 4.21, 29.31], [2.32, 2.54, 26.87], [9.51, 4.12, 26.71], [0.01, 2.72, 23.8], [2.4, 4.22, 24.65], [4.74, 5.87, 34.23], [7.11, 7.53, 33.96], [7.12, 5.86, 31.69], [4.75, 7.52, 31.85], [4.76, 5.86, 29.31], [7.13, 7.52, 29.31], [7.18, 5.86, 26.97], [4.75, 7.63, 26.75], [4.76, 5.81, 24.71], [7.18, 7.54, 24.68], [9.5, 5.87, 34.23], [2.36, 7.53, 33.96], [2.37, 5.86, 31.69], [9.5, 7.52, 31.85], [9.51, 5.86, 29.31], [2.38, 7.52, 29.31], [2.32, 5.87, 26.97], [9.51, 7.6, 26.76], [9.5, 5.85, 24.47], [2.31, 7.54, 24.68]], "relaxed_positions_A": [[1.59, 3.79, 6.73], [0.0, 2.5, 8.13], [1.59, 0.56, 8.09], [1.59, 3.08, 9.87], [3.18, 4.97, 10.03], [1.59, 1.46, 11.27], [3.17, 3.98, 12.36], [1.59, 2.48, 13.56], [3.17, 0.58, 13.82], [3.17, 3.07, 15.37], [1.59, 4.97, 15.64], [3.17, 1.49, 16.84], [1.58, 3.96, 17.95], [9.51, 2.49, 19.18], [1.55, 0.6, 19.29], [1.55, 3.03, 21.12], [3.19, 4.92, 21.19], [1.68, 1.16, 22.39], [1.59, 8.76, 6.73], [0.0, 7.47, 8.13], [1.59, 5.54, 8.09], [1.59, 8.05, 9.87], [3.18, 9.94, 10.03], [1.59, 6.43, 11.27], [3.17, 8.95, 12.36], [1.59, 7.45, 13.56], [3.17, 5.55, 13.82], [3.17, 8.04, 15.37], [1.59, 9.94, 15.64], [3.17, 6.47, 16.84], [1.58, 8.9, 17.91], [9.51, 7.43, 19.17], [1.57, 5.52, 19.43], [1.55, 8.0, 21.05], [3.16, 9.87, 20.98], [1.72, 6.39, 22.48], [4.76, 3.79, 6.73], [3.18, 2.5, 8.13], [4.76, 0.56, 8.09], [4.76, 3.08, 9.87], [6.35, 4.97, 10.03], [4.76, 1.46, 11.27], [6.34, 3.98, 12.36], [4.76, 2.48, 13.56], [6.34, 0.58, 13.82], [6.34, 3.07, 15.37], [4.76, 4.97, 15.64], [6.34, 1.49, 16.84], [4.76, 3.94, 17.93], [3.16, 2.47, 19.17], [4.76, 0.6, 19.26], [4.76, 3.04, 21.07], [6.32, 4.92, 21.19], [4.76, 1.18, 22.23], [4.76, 8.76, 6.73], [3.18, 7.47, 8.13], [4.76, 5.54, 8.09], [4.76, 8.05, 9.87], [6.35, 9.94, 10.03], [4.76, 6.43, 11.27], [6.34, 8.95, 12.36], [4.76, 7.45, 13.56], [6.34, 5.55, 13.82], [6.34, 8.04, 15.37], [4.76, 9.94, 15.64], [6.34, 6.47, 16.84], [4.76, 8.89, 17.9], [3.16, 7.42, 19.15], [4.76, 5.52, 19.38], [4.76, 8.05, 20.95], [6.35, 9.87, 20.98], [4.76, 6.42, 22.27], [7.93, 3.79, 6.73], [6.35, 2.5, 8.13], [7.93, 0.56, 8.09], [7.93, 3.08, 9.87], [0.0, 4.97, 10.03], [7.93, 1.46, 11.27], [9.51, 3.98, 12.36], [7.93, 2.48, 13.56], [9.51, 0.58, 13.82], [9.51, 3.07, 15.37], [7.93, 4.97, 15.64], [9.51, 1.49, 16.84], [7.93, 3.96, 17.95], [6.35, 2.47, 19.17], [7.96, 0.6, 19.29], [7.97, 3.03, 21.12], [9.51, 4.93, 21.27], [7.83, 1.16, 22.39], [7.93, 8.76, 6.73], [6.35, 7.47, 8.13], [7.93, 5.54, 8.09], [7.93, 8.05, 9.87], [0.0, 9.94, 10.03], [7.93, 6.43, 11.27], [9.51, 8.95, 12.36], [7.93, 7.45, 13.56], [9.51, 5.55, 13.82], [9.51, 8.04, 15.37], [7.93, 9.94, 15.64], [9.51, 6.47, 16.84], [7.93, 8.9, 17.91], [6.35, 7.42, 19.14], [7.94, 5.52, 19.43], [7.97, 8.0, 21.05], [9.51, 9.87, 21.05], [7.79, 6.39, 22.47], [4.74, 9.22, 34.23], [7.11, 0.93, 33.95], [7.12, 9.21, 31.69], [4.74, 0.92, 31.84], [4.75, 9.21, 29.3], [7.13, 0.92, 29.3], [7.12, 9.23, 26.88], [4.75, 0.91, 26.53], [4.75, 9.11, 24.04], [7.15, 0.94, 24.65], [9.49, 9.22, 34.23], [2.35, 0.93, 33.95], [2.36, 9.21, 31.69], [9.5, 0.92, 31.84], [9.51, 9.21, 29.3], [2.37, 0.92, 29.3], [2.38, 9.23, 26.88], [9.51, 0.9, 26.68], [9.51, 9.26, 24.07], [2.35, 0.94, 24.65], [4.74, 2.59, 34.23], [7.11, 4.24, 33.95], [7.12, 2.58, 31.69], [4.74, 4.24, 31.84], [4.75, 2.58, 29.3], [7.13, 4.24, 29.3], [7.17, 2.57, 26.85], [4.75, 4.16, 26.97], [4.75, 2.7, 24.32], [7.1, 4.26, 24.63], [9.49, 2.59, 34.23], [2.35, 4.24, 33.95], [2.36, 2.58, 31.69], [9.5, 4.24, 31.84], [9.51, 2.58, 29.3], [2.37, 4.24, 29.3], [2.33, 2.57, 26.85], [9.51, 4.14, 26.66], [-0.0, 2.75, 23.8], [2.4, 4.26, 24.62], [4.74, 5.9, 34.23], [7.11, 7.56, 33.95], [7.12, 5.89, 31.69], [4.74, 7.55, 31.84], [4.75, 5.89, 29.3], [7.13, 7.55, 29.3], [7.19, 5.9, 26.96], [4.75, 7.66, 26.75], [4.75, 5.83, 24.72], [7.19, 7.52, 24.66], [9.49, 5.9, 34.23], [2.35, 7.56, 33.95], [2.36, 5.89, 31.69], [9.5, 7.55, 31.84], [9.51, 5.89, 29.3], [2.37, 7.55, 29.3], [2.31, 5.9, 26.96], [9.51, 7.63, 26.72], [9.51, 5.85, 24.44], [2.31, 7.52, 24.67]], "largest_force_eV_per_A": 0.028}, "run_times": ["structure search with the learned potential PET-MAD and D3 (168 atoms): 182 s on 16 vCPUs (AMD EPYC).", "r²SCAN+rVV10 relaxation of a slab in our DFT code, 2 runs (60 to 168 atoms): 231 to 3,435 s each on 16 vCPUs (Intel Xeon).", "r²SCAN+rVV10 single point of a slab in our DFT code (168 atoms): 764 s on 60 vCPUs (Intel Xeon).", "r²SCAN+rVV10 relaxation of a slab in our DFT code (108 atoms): 110 s on 16 vCPUs (Intel Xeon).", "r²SCAN+rVV10 single point of a slab in our DFT code (108 atoms): 133 s on 16 vCPUs (Intel Xeon).", "r²SCAN+rVV10 single point of a slab in our DFT code (60 atoms): 326 s on 16 vCPUs (Intel Xeon)."]}